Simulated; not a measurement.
{"formula": "CsK2CoO2", "space_group": "I4/mmm", "property": "magnetic ordering temperature, exchange couplings and magnons", "method": {"name": "r²SCAN fit to collinear orders' energies, with a classical Monte Carlo", "program": "The DFT code and UppASD 6.0.2", "known_error": "On insulators in our tests, it came within a quarter of the measured ordering temperature for 8 of 17, and was mostly too high."}, "notes": ["The couplings are from the energies of collinear orders, with the relaxed crystal held. 12 runs were made, in cells of up to 24 atoms. The k-meshes have 20 to 50 points.", "The Curie–Weiss temperature is much rougher than an ordering temperature, and can have the wrong sign where couplings compete.", "With the same couplings, quantum spins S would have mean-field and Curie–Weiss temperatures (S + 1)/S times as large as these classical ones.", "The remaining notes are on the crystal's structure and ground state.", "r²SCAN can choose the wrong magnetic order, or give one to a crystal that really has none."], "caution": "Some of these results are doubtful; see the notes after them.", "values": {"neel_temperature_K": null}, "structure": {"cell": {"a": 5.261, "c": 9.741}, "sites": [["Cs", "2a", 0, 0, 0], ["K", "4d", 0, 0.5, 0.25], ["Co", "2b", 0, 0, 0.5], ["O", "4e", 0, 0, 0.3212]], "relaxed_in": "r²SCAN", "starting_structure": "a calculated one from the Materials Project"}, "ground_state": {"method": "r²SCAN", "program": "dft", "energy_above_hull_meV_per_atom": 0, "magnetic_order": "antiferromagnetic"}, "notes_on_the_results": {"notes": ["The fit is too poor for any of the figures below to be given as a value. Such a misfit comes from couplings of more than two spins, from orbitals that are filled differently in different orders, or from longer couplings than could be fitted.", "They are fitted to E = −Σ J e·e over pairs of unit vectors, so a positive J favours parallel spins. There are 3 couplings, out to 7.4 Å, which take in those of longer bonds. Of the couplings, 1 is too small to tell from none, and taken as none. The fit misses the energies by 0.30 meV per spin, where those energies span 4.8 meV per spin. The spins are Co 2.0 μB, by the orders' net moments.", "The chief couplings in meV, each with the first atom's number of such neighbours and how their spins lie: Co–Co −1.02 (4 at 5.26 Å, opposed), −0.13 (8 at 6.13 Å, half opposed).", "All of one atom's couplings add up to: Co +4.08 meV. In such a sum each counts as positive where it favours this order. In the model, parallel spins lie 4.6 meV per spin above this order, with the structure held.", "In the model this order is stable against every small turn, so no spiral, canting or other order lies lower.", "In a classical Monte Carlo (UppASD) it orders at 6.6 K, against 16 K in mean field. In one direction its order has next to no stiffness, since its layers or chains are hardly coupled or since couplings cancel, and a lone layer or chain of such spins never quite orders. So the Monte Carlo's figure is only an estimate: the temperature at which the order spreads across the finite sample that was simulated, or across one of its layers. Whether and where the real crystal orders would depend on its anisotropy and on quantum fluctuations, which are left out. The Curie–Weiss temperature is −20 K.", "Magnons, by UppASD's linear spin-wave theory without anisotropy: their band is 4.6 meV wide, and long waves travel at 2.6 km/s in the fastest direction. The long waves' speed in the slowest direction couldn't be settled.", "The remaining notes are on the crystal's structure and ground state.", "In rougher runs, whose k-points may differ, another magnetic order has nearly the lowest one's energy, and a gap in r²SCAN that is about 0.3 eV narrower.", "Without a U, the gap in r²SCAN of a compound with moments on an open d shell can be several times too narrow."]}, "run_times": {"this_property": ["r²SCAN single point, 8 runs (spin-polarised): from 5 s (12 atoms, 36 k-points) to 31 s (12 atoms, 50 k-points) on 4 vCPUs (AMD EPYC), summing to 1.9 min.", "r²SCAN single point, 4 runs (24 atoms, spin-polarised): from 13 s to 23 s (both of those: 20 k-points) on 16 vCPUs (AMD EPYC), summing to 64 s.", "UppASD, classical Heisenberg Monte Carlo temperature scan with the model's ground state and spin waves (2 spins and 12 couplings per cell, supercells of some thousands of spins): 27 s on 16 vCPUs (AMD EPYC).", "Together these used 32 vCPU-minutes."]}}